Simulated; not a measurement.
{"material": "amorphous Ti₀.₇Y₀.₃O₁.₈₅ on AlGaAs₂", "family": "amorphous insulators on silicon, germanium and other cubic channels", "design": {"channel": "AlGaAs2", "host": "Ti", "guest": "Y", "share": 0.3, "nitrogen": 0}, "what": "one periodic stack of amorphous Ti₀.₇Y₀.₃O₁.₈₅ and AlGaAs₂(001), with two interfaces", "formula": "Al24Ga24Ti32Y14As40O97", "method": "A stack is periodic, with two abrupt interfaces on AlGaAs₂(001), and has no native oxide, interlayer, hydrogen or fixed charge. Both of the channel's faces end in Al and Ga. The insulator has just enough extra anions to take the electrons of the faces' cut bonds. The channel is an unstrained, ordered cell of eight atoms, and not a random alloy. The insulator was melted and quenched between the faces by the learned potential PET-MAD, with every mass set to 25 u, under restraints that keep the channel whole, its back bonds free of anions, the anions apart and the film unpolarised. Then r²SCAN relaxed it for up to about eight steps at one k-point, with the channel's inner planes held, and lined up the two sides by the potentials at their atoms. The insulator's edges are medians over 6 cells of the glass alone, which PET-MAD quenched and r²SCAN relaxed. They are from PBE0 with 1/ε∞ of exact exchange, in one snapshot of PET-MAD's zero-point and 300 K vibrations. The channel's edges are HSE06's at r²SCAN's lattice, with the valence edge raised as spin–orbit coupling raises r²SCAN's. The code is our DFT code, but for the channel's lattice and spin–orbit shift and the glass's ε∞, which are VASP's.", "check_against_measurements": {"summary": "This method failed its check, against internal photoemission from one group on 12 channels and photoemission from seven groups on silicon. Between channels, a change in the insulator's conduction edge over the channel's valence edge was 0.68 eV off (root mean square), where 0.5 was allowed and predicting no change gives 0.70. A change of insulator was 0.69 eV off for electrons, against 0.64, and 0.87 for holes, against 0.92. Without silica, both were about twice as far off as predicting no change. Against internal photoemission, the conduction edges of insulators other than silica lay 0.5 eV too low on silicon, on average, and 0.5 eV too high on germanium. Barriers for holes were 0.7 eV too high on average, and Al₂O₃'s and HfO₂'s on silicon 0.9 to 2.3 eV too high. Nine of the alloy channels weren't compared, SiGe among them. The channel's gap, which the barrier for electrons subtracts, is unchecked, as are the density, the permittivity and the bonds.", "properties": {}}, "caveats": ["The potential feels no long-range field, and it sets where the ions near the interface end up, and so the interface's dipole. Melting eight pairs again in r²SCAN moved their mean barriers by up to 0.7 eV, and the standard errors leave that out.", "A stack has a gap if r²SCAN gives it over 0.3 eV at its one k-point. The others are averaged in, and the mean is unsound if they are the majority.", "By our own rule, a cell is partly crystallised if its cations' strongest Bragg peak is over half a perfect crystal's. Glassy ones have 0.15 to 0.4 of it, and some lie between.", "The hybrid's gaps of these glasses can miss those of real films by about 2 eV either way. Silica's is 9.9 eV against a measured 8.9 (Afanas'ev and Stesmans, 2000)."], "this_stack": {"electron_barrier_ev": 0.099, "hole_barrier_ev": 3.071, "r2scan_gap_at_one_k_point_ev": 1.18}, "mean_of_all_stacks": {"electron_barrier_ev": 0.202, "hole_barrier_ev": 2.969, "percent_with_a_gap": 100.0}, "partly_crystallised": false, "strongest_bragg_peak_of_the_cations": 0.22, "mean_atom_of_the_channel_faces": {"bonds_to_insulator_anions": 1.938, "bonds_to_insulator_cations": 0.125, "bonds_along_the_face": 0.0, "share_with_under_four_bonds": 0.062}, "largest_force_left_ev_angstrom": 0.107, "quench_ps": 13.8, "structure_from_learned_potential": {"lattice_angstrom": [[11.347, 0.0, 0.0], [0.0, 11.347, 0.0], [0.0, 0.0, 31.526]], "sites_fractional": [["Al", 0.9833, 0.9687, 0.449], ["Ga", 0.258, 0.2802, 0.4453], ["Al", 0.9794, 0.4847, 0.4584], ["Ga", 0.2895, 0.7641, 0.4516], ["Al", 0.5037, 0.9755, 0.454], ["Ga", 0.7799, 0.2745, 0.4484], ["Al", 0.4725, 0.4784, 0.4629], ["Ga", 0.7711, 0.7735, 0.4359], ["As", 0.1175, 0.3889, 0.4041], ["As", 0.3801, 0.1234, 0.4114], ["As", 0.1333, 0.8632, 0.4073], ["As", 0.3898, 0.6193, 0.4073], ["As", 0.6188, 0.3777, 0.4117], ["As", 0.8845, 0.1235, 0.4053], ["As", 0.626, 0.8855, 0.398], ["As", 0.8852, 0.6196, 0.4048], ["Al", 0.003, 0.2522, 0.3602], ["Ga", 0.2514, 0.0008, 0.3629], ["Al", 0.0056, 0.7473, 0.3601], ["Ga", 0.2532, 0.505, 0.3611], ["Al", 0.5017, 0.2502, 0.3632], ["Ga", 0.7572, 0.0098, 0.3582], ["Al", 0.501, 0.7488, 0.3593], ["Ga", 0.746, 0.4991, 0.3627], ["As", 0.1246, 0.125, 0.3149], ["As", 0.3754, 0.375, 0.3149], ["As", 0.1246, 0.625, 0.3149], ["As", 0.3754, 0.875, 0.3149], ["As", 0.6246, 0.125, 0.3149], ["As", 0.8754, 0.375, 0.3149], ["As", 0.6246, 0.625, 0.3149], ["As", 0.8754, 0.875, 0.3149], ["Al", 0.0, 0.0, 0.2699], ["Ga", 0.25, 0.25, 0.2699], ["Al", 0.0, 0.5, 0.2699], ["Ga", 0.25, 0.75, 0.2699], ["Al", 0.5, 0.0, 0.2699], ["Ga", 0.75, 0.25, 0.2699], ["Al", 0.5, 0.5, 0.2699], ["Ga", 0.75, 0.75, 0.2699], ["As", 0.1246, 0.375, 0.225], ["As", 0.3754, 0.125, 0.225], ["As", 0.1246, 0.875, 0.225], ["As", 0.3754, 0.625, 0.225], ["As", 0.6246, 0.375, 0.225], ["As", 0.8754, 0.125, 0.225], ["As", 0.6246, 0.875, 0.225], ["As", 0.8754, 0.625, 0.225], ["Al", 0.0, 0.25, 0.18], ["Ga", 0.25, 0.0, 0.18], ["Al", 0.0, 0.75, 0.18], ["Ga", 0.25, 0.5, 0.18], ["Al", 0.5, 0.25, 0.18], ["Ga", 0.75, 0.0, 0.18], ["Al", 0.5, 0.75, 0.18], ["Ga", 0.75, 0.5, 0.18], ["As", 0.1246, 0.125, 0.135], ["As", 0.3754, 0.375, 0.135], ["As", 0.1246, 0.625, 0.135], ["As", 0.3754, 0.875, 0.135], ["As", 0.6246, 0.125, 0.135], ["As", 0.8754, 0.375, 0.135], ["As", 0.6246, 0.625, 0.135], ["As", 0.8754, 0.875, 0.135], ["Al", 0.0011, 0.0007, 0.0901], ["Ga", 0.2504, 0.2485, 0.0877], ["Al", 0.9945, 0.5013, 0.089], ["Ga", 0.2532, 0.7492, 0.0915], ["Al", 0.496, 0.0009, 0.0885], ["Ga", 0.7502, 0.2535, 0.0896], ["Al", 0.5014, 0.5, 0.0888], ["Ga", 0.7487, 0.7478, 0.0888], ["As", 0.1158, 0.3713, 0.0444], ["As", 0.3765, 0.1264, 0.0409], ["As", 0.1268, 0.8699, 0.0481], ["As", 0.3838, 0.6361, 0.0422], ["As", 0.6193, 0.3704, 0.0442], ["As", 0.8863, 0.1333, 0.0447], ["As", 0.6161, 0.8656, 0.0425], ["As", 0.8675, 0.6239, 0.0431], ["Al", 0.9748, 0.2794, 0.9912], ["Ga", 0.267, 0.9722, 0.0033], ["Al", 0.0121, 0.7387, 0.0029], ["Ga", 0.2195, 0.5303, 0.0106], ["Al", 0.5282, 0.2245, 0.9932], ["Ga", 0.7211, 0.0324, 0.0159], ["Al", 0.4758, 0.7815, 0.9876], ["Ga", 0.7583, 0.4767, 0.9981], ["O", 0.3842, 0.4915, 0.6509], ["Ti", 0.767, 0.4998, 0.6338], ["O", 0.4649, 0.1072, 0.8979], ["O", 0.8915, 0.7788, 0.8441], ["Ti", 0.8065, 0.8216, 0.5254], ["O", 0.8668, 0.3757, 0.9801], ["Ti", 0.9206, 0.8043, 0.9091], ["O", 0.2831, 0.7051, 0.508], ["O", 0.8883, 0.5837, 0.7999], ["Ti", 0.925, 0.0614, 0.5899], ["O", 0.2428, 0.3093, 0.8627], ["Ti", 0.5747, 0.9483, 0.6878], ["O", 0.3003, 0.0985, 0.6057], ["O", 0.0931, 0.804, 0.6839], ["O", 0.9096, 0.7189, 0.5414], ["O", 0.8361, 0.9852, 0.5419], ["Ti", 0.2831, 0.7554, 0.5633], ["O", 0.205, 0.5661, 0.8768], ["O", 0.0883, 0.71, 0.7612], ["Ti", 0.061, 0.3196, 0.769], ["O", 0.2581, 0.3334, 0.7786], ["Ti", 0.5371, 0.3894, 0.7613], ["O", 0.9287, 0.6302, 0.7062], ["O", 0.8711, 0.4201, 0.6659], ["O", 0.4307, 0.8271, 0.5697], ["Ti", 0.5223, 0.195, 0.8565], ["Ti", 0.394, 0.1753, 0.5669], ["Ti", 0.9784, 0.5696, 0.5614], ["O", 0.8515, 0.0454, 0.796], ["Y", 0.2157, 0.4445, 0.5278], ["O", 0.5575, 0.1373, 0.5627], ["O", 0.4872, 0.346, 0.8216], ["Y", 0.4549, 0.4907, 0.945], ["Y", 0.0598, 0.6476, 0.8313], ["O", 0.1627, 0.2687, 0.4966], ["Ti", 0.7861, 0.7198, 0.7072], ["O", 0.378, 0.874, 0.8443], ["O", 0.0831, 0.0292, 0.484], ["O", 0.047, 0.5395, 0.5051], ["O", 0.6488, 0.4128, 0.7153], ["O", 0.9563, 0.2126, 0.865], ["Ti", 0.0705, 0.3268, 0.8707], ["Y", 0.475, 0.4764, 0.5858], ["O", 0.4857, 0.5119, 0.8772], ["O", 0.4336, 0.5015, 0.7625], ["O", 0.198, 0.034, 0.6804], ["O", 0.6166, 0.9768, 0.6307], ["O", 0.474, 0.3162, 0.9558], ["Ti", 0.5584, 0.7988, 0.607], ["O", 0.0947, 0.4693, 0.7417], ["O", 0.7177, 0.6459, 0.7504], ["Y", 0.2939, 0.4207, 0.7127], ["Y", 0.0437, 0.3479, 0.64], ["Ti", 0.0867, 0.8119, 0.6185], ["O", 0.6277, 0.4097, 0.6265], ["O", 0.0608, 0.4195, 0.8255], ["O", 0.9023, 0.3149, 0.7742], ["O", 0.3446, 0.398, 0.4725], ["O", 0.5027, 0.8132, 0.6686], ["Y", 0.504, 0.9603, 0.7978], ["Ti", 0.0924, 0.6159, 0.7147], ["O", 0.6858, 0.4096, 0.7961], ["Ti", 0.0493, 0.1009, 0.6887], ["O", 0.5507, 0.6481, 0.5977], ["Y", 0.3343, 0.9737, 0.9013], ["O", 0.1595, 0.8544, 0.5675], ["O", 0.9515, 0.8278, 0.9644], ["O", 0.6902, 0.6096, 0.8541], ["O", 0.6297, 0.117, 0.9827], ["Ti", 0.1539, 0.122, 0.5198], ["O", 0.1074, 0.1757, 0.7991], ["O", 0.7058, 0.7334, 0.4883], ["O", 0.1361, 0.8335, 0.8411], ["O", 0.3569, 0.3309, 0.5621], ["O", 0.4782, 0.2215, 0.6332], ["O", 0.6809, 0.8543, 0.7994], ["O", 0.7619, 0.7663, 0.9196], ["Y", 0.8251, 0.4731, 0.7427], ["O", 0.0588, 0.2438, 0.7156], ["O", 0.6597, 0.3086, 0.8736], ["O", 0.8407, 0.5142, 0.5827], ["O", 0.1339, 0.9312, 0.7678], ["O", 0.4591, 0.2993, 0.7188], ["O", 0.0141, 0.6717, 0.9039], ["O", 0.7326, 0.1978, 0.4975], ["Ti", 0.2625, 0.5918, 0.6411], ["O", 0.0464, 0.6648, 0.6051], ["Ti", 0.6164, 0.4431, 0.8489], ["O", 0.7286, 0.8723, 0.7013], ["O", 0.0458, 0.421, 0.9163], ["O", 0.3953, 0.1258, 0.8171], ["Ti", 0.7879, 0.7012, 0.8102], ["O", 0.2609, 0.6431, 0.7014], ["O", 0.2603, 0.7616, 0.6293], ["O", 0.422, 0.8524, 0.4689], ["O", 0.2422, 0.2745, 0.6669], ["O", 0.9689, 0.9252, 0.6159], ["O", 0.1079, 0.6311, 0.9835], ["O", 0.5063, 0.5416, 0.5123], ["Ti", 0.6569, 0.6553, 0.9126], ["O", 0.0456, 0.1298, 0.5628], ["Y", 0.5307, 0.7363, 0.5139], ["O", 0.6696, 0.82, 0.5639], ["O", 0.9532, 0.9992, 0.715], ["Y", 0.0308, 0.9984, 0.8267], ["O", 0.2668, 0.4999, 0.9548], ["O", 0.5201, 0.7013, 0.9428], ["O", 0.9793, 0.1567, 0.6405], ["O", 0.1754, 0.0782, 0.8737], ["Y", 0.7996, 0.2185, 0.8243], ["O", 0.7353, 0.6406, 0.659], ["O", 0.9673, 0.9643, 0.8957], ["Ti", 0.5751, 0.3155, 0.6745], ["O", 0.8739, 0.8734, 0.468], ["O", 0.6791, 0.531, 0.9474], ["O", 0.0733, 0.4372, 0.5786], ["O", 0.8771, 0.8146, 0.758], ["O", 0.187, 0.9965, 0.9516], ["O", 0.6035, 0.9903, 0.496], ["O", 0.2954, 0.5831, 0.579], ["Ti", 0.6958, 0.0827, 0.5295], ["Ti", 0.0284, 0.8588, 0.735], ["Ti", 0.7628, 0.9443, 0.7619], ["Ti", 0.0747, 0.0678, 0.9204], ["Y", 0.3292, 0.4847, 0.8295], ["O", 0.3689, 0.866, 0.7597], ["O", 0.6168, 0.014, 0.743], ["O", 0.7713, 0.1422, 0.5906], ["Y", 0.3059, 0.8543, 0.6942], ["O", 0.3792, 0.8892, 0.97], ["O", 0.6729, 0.1932, 0.6719], ["O", 0.2703, 0.6574, 0.8068], ["O", 0.8778, 0.3818, 0.47], ["O", 0.3185, 0.1032, 0.5238], ["O", 0.6277, 0.1105, 0.829], ["O", 0.1411, 0.5031, 0.6623], ["Ti", 0.6312, 0.1322, 0.6186], ["Ti", 0.2583, 0.2114, 0.8171], ["Ti", 0.325, 0.1403, 0.6594], ["O", 0.0378, 0.1926, 0.9521], ["Ti", 0.2655, 0.8137, 0.8053], ["Ti", 0.127, 0.556, 0.9251], ["O", 0.4284, 0.0265, 0.6877]]}, "structure_after_r2scan": {"lattice_angstrom": [[11.347, 0.0, 0.0], [0.0, 11.347, 0.0], [0.0, 0.0, 31.526]], "sites_fractional": [["Al", 0.98, 0.9688, 0.4498], ["Ga", 0.2553, 0.2813, 0.4462], ["Al", 0.9754, 0.4845, 0.4581], ["Ga", 0.2828, 0.7682, 0.4507], ["Al", 0.5003, 0.9785, 0.4523], ["Ga", 0.7748, 0.274, 0.4487], ["Al", 0.4663, 0.4825, 0.4635], ["Ga", 0.7679, 0.7743, 0.4365], ["As", 0.1157, 0.3891, 0.4045], ["As", 0.3763, 0.1264, 0.4117], ["As", 0.1289, 0.8657, 0.4068], ["As", 0.385, 0.6217, 0.4075], ["As", 0.6148, 0.3791, 0.4124], ["As", 0.8805, 0.1238, 0.4064], ["As", 0.625, 0.8863, 0.3981], ["As", 0.8816, 0.6207, 0.4055], ["Al", 0.0014, 0.2508, 0.3606], ["Ga", 0.2503, 0.0016, 0.3626], ["Al", 0.0034, 0.7466, 0.36], ["Ga", 0.2519, 0.5041, 0.3608], ["Al", 0.5006, 0.2508, 0.3631], ["Ga", 0.7569, 0.0096, 0.3581], ["Al", 0.5006, 0.7487, 0.3595], ["Ga", 0.7445, 0.4984, 0.3628], ["As", 0.1246, 0.125, 0.3149], ["As", 0.3754, 0.375, 0.3149], ["As", 0.1246, 0.625, 0.3149], ["As", 0.3754, 0.875, 0.3149], ["As", 0.6246, 0.125, 0.3149], ["As", 0.8754, 0.375, 0.3149], ["As", 0.6246, 0.625, 0.3149], ["As", 0.8754, 0.875, 0.3149], ["Al", 0.0, 0.0, 0.2699], ["Ga", 0.25, 0.25, 0.2699], ["Al", 0.0, 0.5, 0.2699], ["Ga", 0.25, 0.75, 0.2699], ["Al", 0.5, 0.0, 0.2699], ["Ga", 0.75, 0.25, 0.2699], ["Al", 0.5, 0.5, 0.2699], ["Ga", 0.75, 0.75, 0.2699], ["As", 0.1246, 0.375, 0.225], ["As", 0.3754, 0.125, 0.225], ["As", 0.1246, 0.875, 0.225], ["As", 0.3754, 0.625, 0.225], ["As", 0.6246, 0.375, 0.225], ["As", 0.8754, 0.125, 0.225], ["As", 0.6246, 0.875, 0.225], ["As", 0.8754, 0.625, 0.225], ["Al", 0.0, 0.25, 0.18], ["Ga", 0.25, 0.0, 0.18], ["Al", 0.0, 0.75, 0.18], ["Ga", 0.25, 0.5, 0.18], ["Al", 0.5, 0.25, 0.18], ["Ga", 0.75, 0.0, 0.18], ["Al", 0.5, 0.75, 0.18], ["Ga", 0.75, 0.5, 0.18], ["As", 0.1246, 0.125, 0.135], ["As", 0.3754, 0.375, 0.135], ["As", 0.1246, 0.625, 0.135], ["As", 0.3754, 0.875, 0.135], ["As", 0.6246, 0.125, 0.135], ["As", 0.8754, 0.375, 0.135], ["As", 0.6246, 0.625, 0.135], ["As", 0.8754, 0.875, 0.135], ["Al", 0.0006, 0.0011, 0.0901], ["Ga", 0.2498, 0.2491, 0.0881], ["Al", 0.9951, 0.5002, 0.0889], ["Ga", 0.2527, 0.7493, 0.0916], ["Al", 0.4961, 0.0009, 0.0882], ["Ga", 0.7508, 0.2521, 0.0893], ["Al", 0.5015, 0.4997, 0.0886], ["Ga", 0.7487, 0.7477, 0.0891], ["As", 0.1148, 0.3695, 0.0434], ["As", 0.3762, 0.1276, 0.0404], ["As", 0.1255, 0.8698, 0.0479], ["As", 0.3835, 0.6354, 0.0417], ["As", 0.6178, 0.3684, 0.0433], ["As", 0.8867, 0.132, 0.0432], ["As", 0.6164, 0.8653, 0.0419], ["As", 0.8663, 0.6219, 0.0428], ["Al", 0.9742, 0.2774, 0.9902], ["Ga", 0.266, 0.9727, 0.0039], ["Al", 0.0102, 0.7382, 0.0034], ["Ga", 0.2184, 0.5297, 0.0104], ["Al", 0.5269, 0.2231, 0.9917], ["Ga", 0.7203, 0.0321, 0.0144], ["Al", 0.4744, 0.7808, 0.9882], ["Ga", 0.7592, 0.4736, 0.998], ["O", 0.3727, 0.4929, 0.6516], ["Ti", 0.7596, 0.4917, 0.6355], ["O", 0.4642, 0.0977, 0.8987], ["O", 0.8897, 0.7808, 0.843], ["Ti", 0.7971, 0.8214, 0.526], ["O", 0.8639, 0.3709, 0.9786], ["Ti", 0.9183, 0.8054, 0.9101], ["O", 0.2793, 0.7101, 0.5078], ["O", 0.8816, 0.5824, 0.8008], ["Ti", 0.916, 0.0604, 0.5898], ["O", 0.2332, 0.3043, 0.8655], ["Ti", 0.5589, 0.9458, 0.6887], ["O", 0.2866, 0.1021, 0.6073], ["O", 0.0795, 0.801, 0.6823], ["O", 0.8945, 0.714, 0.5432], ["O", 0.8281, 0.9871, 0.5417], ["Ti", 0.2739, 0.7546, 0.5634], ["O", 0.202, 0.5684, 0.8769], ["O", 0.0783, 0.7127, 0.7607], ["Ti", 0.0561, 0.314, 0.7705], ["O", 0.2481, 0.3264, 0.781], ["Ti", 0.529, 0.384, 0.7628], ["O", 0.9172, 0.6262, 0.7084], ["O", 0.8637, 0.414, 0.6681], ["O", 0.4202, 0.8297, 0.5697], ["Ti", 0.5186, 0.1925, 0.8588], ["Ti", 0.3858, 0.1785, 0.5697], ["Ti", 0.9686, 0.5641, 0.5619], ["O", 0.8423, 0.0429, 0.7955], ["Y", 0.2099, 0.4453, 0.5285], ["O", 0.5485, 0.1367, 0.564], ["O", 0.4803, 0.3396, 0.8229], ["Y", 0.4541, 0.4894, 0.9477], ["Y", 0.0552, 0.6448, 0.8307], ["O", 0.1563, 0.2709, 0.4972], ["Ti", 0.7695, 0.7126, 0.7095], ["O", 0.3865, 0.8581, 0.8477], ["O", 0.0819, 0.0307, 0.4839], ["O", 0.04, 0.5377, 0.506], ["O", 0.6405, 0.4064, 0.7167], ["O", 0.9499, 0.2143, 0.8655], ["Ti", 0.0621, 0.3289, 0.8732], ["Y", 0.4686, 0.4819, 0.5862], ["O", 0.4787, 0.5049, 0.8784], ["O", 0.4264, 0.4966, 0.7641], ["O", 0.1815, 0.0333, 0.68], ["O", 0.6054, 0.9752, 0.6322], ["O", 0.4716, 0.3126, 0.9534], ["Ti", 0.5467, 0.8028, 0.6069], ["O", 0.0891, 0.4665, 0.7428], ["O", 0.7048, 0.6381, 0.7529], ["Y", 0.2868, 0.4236, 0.7146], ["Y", 0.0372, 0.3446, 0.6414], ["Ti", 0.0757, 0.8089, 0.618], ["O", 0.6174, 0.4059, 0.6277], ["O", 0.0574, 0.419, 0.8268], ["O", 0.8963, 0.3137, 0.7767], ["O", 0.3397, 0.4003, 0.4735], ["O", 0.4838, 0.8146, 0.6685], ["Y", 0.4976, 0.9606, 0.8003], ["Ti", 0.081, 0.6124, 0.7158], ["O", 0.6778, 0.4057, 0.7972], ["Ti", 0.0305, 0.0949, 0.6905], ["O", 0.5441, 0.6515, 0.5997], ["Y", 0.334, 0.9656, 0.9032], ["O", 0.1488, 0.852, 0.5671], ["O", 0.9485, 0.8276, 0.965], ["O", 0.6839, 0.6059, 0.8551], ["O", 0.6298, 0.1172, 0.9808], ["Ti", 0.147, 0.1251, 0.5206], ["O", 0.0979, 0.1708, 0.8001], ["O", 0.6972, 0.7364, 0.4885], ["O", 0.1385, 0.8325, 0.836], ["O", 0.3507, 0.3342, 0.5639], ["O", 0.468, 0.218, 0.6346], ["O", 0.6703, 0.8539, 0.8008], ["O", 0.759, 0.7672, 0.9191], ["Y", 0.8167, 0.4676, 0.7446], ["O", 0.0448, 0.2387, 0.7174], ["O", 0.6549, 0.3049, 0.8745], ["O", 0.8322, 0.5066, 0.5844], ["O", 0.1, 0.9468, 0.7615], ["O", 0.4488, 0.2976, 0.72], ["O", 0.0148, 0.6772, 0.9028], ["O", 0.7238, 0.2007, 0.4986], ["Ti", 0.2513, 0.5924, 0.6418], ["O", 0.0381, 0.661, 0.6045], ["Ti", 0.61, 0.4408, 0.8505], ["O", 0.7058, 0.8621, 0.7031], ["O", 0.0365, 0.4288, 0.9169], ["O", 0.3861, 0.1206, 0.8199], ["Ti", 0.7824, 0.7005, 0.8115], ["O", 0.2498, 0.644, 0.702], ["O", 0.249, 0.7622, 0.6296], ["O", 0.4155, 0.8574, 0.4671], ["O", 0.2319, 0.2764, 0.6694], ["O", 0.9581, 0.9223, 0.614], ["O", 0.1082, 0.6334, 0.9832], ["O", 0.4971, 0.5477, 0.5132], ["Ti", 0.6542, 0.6553, 0.9135], ["O", 0.0354, 0.1321, 0.5629], ["Y", 0.5199, 0.7439, 0.5128], ["O", 0.6576, 0.8257, 0.5638], ["O", 0.9241, 0.9886, 0.7087], ["Y", 0.0227, 0.9929, 0.8256], ["O", 0.2644, 0.4983, 0.9541], ["O", 0.5174, 0.7016, 0.9427], ["O", 0.9707, 0.1544, 0.6413], ["O", 0.174, 0.0729, 0.8722], ["Y", 0.793, 0.2168, 0.8256], ["O", 0.726, 0.6303, 0.6613], ["O", 0.9679, 0.9626, 0.8952], ["Ti", 0.5648, 0.3123, 0.6756], ["O", 0.8713, 0.8724, 0.4692], ["O", 0.6773, 0.53, 0.9474], ["O", 0.0667, 0.4352, 0.5797], ["O", 0.8597, 0.809, 0.7584], ["O", 0.1856, 0.9977, 0.9514], ["O", 0.5974, 0.9918, 0.4954], ["O", 0.2863, 0.5848, 0.5794], ["Ti", 0.6868, 0.0838, 0.5298], ["Ti", 0.0075, 0.8553, 0.7327], ["Ti", 0.75, 0.9421, 0.7622], ["Ti", 0.0753, 0.0684, 0.9195], ["Y", 0.3206, 0.4736, 0.8321], ["O", 0.3538, 0.866, 0.7626], ["O", 0.604, 0.0121, 0.7441], ["O", 0.7618, 0.1399, 0.5918], ["Y", 0.2887, 0.854, 0.6956], ["O", 0.3761, 0.8871, 0.9701], ["O", 0.6623, 0.1894, 0.6731], ["O", 0.2632, 0.6422, 0.8052], ["O", 0.8735, 0.3817, 0.4695], ["O", 0.3111, 0.1079, 0.5263], ["O", 0.6199, 0.1094, 0.829], ["O", 0.1299, 0.5037, 0.6633], ["Ti", 0.6216, 0.1306, 0.6196], ["Ti", 0.2476, 0.2032, 0.8206], ["Ti", 0.3093, 0.1388, 0.6615], ["O", 0.0408, 0.1992, 0.9487], ["Ti", 0.2765, 0.7971, 0.8092], ["Ti", 0.1256, 0.5589, 0.9258], ["O", 0.4119, 0.0248, 0.6897]]}, "definitions": "The barrier for holes is the channel's valence edge less the insulator's, and that for electrons is the insulator's conduction edge less the channel's. By our own rule, the glass's valence edge passes over one filled level for every 20 anions, which in oxides usually puts it 0.2 to 0.7 eV under the highest, and with nitrogen can put it further. Its conduction edge passes over up to as many empty levels that are spread over fewer than ten atoms.", "run_times": ["r²SCAN and HSE06 on the channel's crystal in our DFT code (8 atoms): 41 s on 16 vCPUs (AMD EPYC).", "melt, quench and vibrations of the glass with PET-MAD, 6 runs (97 atoms): 1,514 to 4,468 s each on 4 vCPUs (AMD EPYC).", "r²SCAN relaxation of the glass in our DFT code, 6 runs (97 atoms): 209 to 408 s each on 16 vCPUs (AMD EPYC).", "levels of the glass in our DFT code, once with HSE06 and twice with dielectric-dependent PBE0, 6 runs (97 atoms): 216 to 552 s each on 16 vCPUs (AMD EPYC, Intel Xeon).", "melt and quench of the insulator on the channel with PET-MAD, 10 runs (231 atoms): 624 to 1,528 s each on 16 vCPUs (AMD EPYC, Intel Xeon).", "r²SCAN relaxation of the stack in our DFT code, 10 runs (231 atoms): 316 to 683 s each on 16 vCPUs (Intel Xeon)."]}